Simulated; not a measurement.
{"formula": "IrTeSe2", "space_group": "P1", "property": "Mössbauer parameters", "of": {"nucleus": "193Ir"}, "method": {"name": "r²SCAN", "program": "dft", "known_error": "These runs use's own PAW data, which differ from the ground state's."}, "notes": ["Spin–orbit coupling is left out, which can move the gradients at and beside Ir and Te. In our tests it moved some heavy elements' by next to nothing, and Bi's in Bi₂Se₃ by over half."], "caution": "The crystal's structure or ground state is in some doubt; see the notes after the results.", "structure": {"cell": {"a": 5.146, "b": 6.098, "c": 6.899, "alpha": 64.54, "beta": 88.78, "gamma": 86.93}, "sites": [["Ir", "1a", 0, 0, 0], ["Ir", "1a", 0.0046, 0.697, 0.6147], ["Te", "1a", 0.209, 0.3821, 0.9899], ["Te", "1a", 0.3125, 0.7039, 0.3072], ["Se", "1a", 0.1864, 0.0512, 0.6414], ["Se", "1a", 0.7151, 0.9758, 0.3075], ["Se", "1a", 0.7959, 0.6522, 0.9706], ["Se", "1a", 0.815, 0.3167, 0.6372]], "relaxed_in": "r²SCAN", "starting_structure": "a calculated one from the Alexandria database"}, "values": {"sites": {"Ir1": {"isomer_shift_mm_per_s": -0.76, "quadrupole_splitting_mm_per_s": -1.11, "Vzz_1e21_V_per_m2": -6.66, "asymmetry": 0.72, "Vzz_axis": "along b"}, "Ir2": {"isomer_shift_mm_per_s": -0.76, "quadrupole_splitting_mm_per_s": 1.02, "Vzz_1e21_V_per_m2": 6.41, "asymmetry": 0.45, "Vzz_axis": "at 29° to its shortest bond (to Se)"}}, "mean_isomer_shift_mm_per_s": -0.76}, "ground_state": {"method": "r²SCAN", "program": "dft", "energy_above_hull_meV_per_atom": 90, "magnetic_order": "none"}, "notes_on_the_results": {"notes": ["The parameters are for atoms at rest. Velocities are for the γ ray of 73 keV. The splitting has the sign of eQVzz, for the ground level's tabulated quadrupole moment Q of +751 mb (Stone, IAEA, INDC(NDS)-0833, 2021). A site's number counts its element's sites in the structure's order.", "By Löwdin's projections in the DFT code, Ir1's d orbitals hold 8.01 electrons, and dxy + dx²−y² − (dxz + dyz)/2 − dz² is +0.03, with z along the axis of Vzz; Ir2's d orbitals hold 8.00 electrons, and dxy + dx²−y² − (dxz + dyz)/2 − dz² is +0.07, with z along the axis of Vzz. These counts move charge from anions to cations, so they compare only between sites with like neighbours, and to about 0.03 electron. A positive imbalance makes Vzz more positive, but uneven p orbitals, which aren't counted, often outweigh it.", "The isomer shift is against Ir metal, from the density at the nucleus by a straight line that is fitted to the measured shifts of 7 sites. So few sites make the known error itself unsure, and five of them are complex ions, which we calculated in salts of our own choice.", "The remaining notes are on the crystal's structure and ground state.", "The ground state's bands, in r²SCAN, touch or overlap only slightly, and that functional can close a real gap."]}, "run_times": {"this_property": ["r²SCAN single point with electric field gradients (8 atoms, 2,080 k-points): 5.0 min on 16 vCPUs (Intel Xeon).", "r²SCAN single point with electric field gradients on a coarser k-mesh as a check (8 atoms, 1,008 k-points): 5.2 min on 16 vCPUs (Intel Xeon).", "r²SCAN single point (8 atoms, 480 k-points): 41 s on 16 vCPUs (AMD EPYC).", "Together these used 2.9 vCPU-hours."]}}